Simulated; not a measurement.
{"formula": "PtAuGe3", "space_group": "C2/m", "property": "electric field gradients and quadrupole couplings", "method": {"name": "r²SCAN", "program": "dft", "known_error": "These runs use's own PAW data, which differ from the ground state's."}, "notes": ["The gradients are for atoms at rest. Vzz is the tensor's principal value of largest size. A coupling is the size of eQVzz/h, for the isotope's tabulated quadrupole moment Q (Stone, IAEA, INDC(NDS)-0833, 2021). A site's number counts its element's sites in the structure's order.", "Spin–orbit coupling is left out, which can move the gradients at and beside Pt and Au. In our tests it moved some heavy elements' by next to nothing, and Bi's in Bi₂Se₃ by over half.", "We haven't compared a gradient at Pt with measurement, so the known error doesn't cover it."], "caution": "Some of these results are doubtful; see the notes after them.", "values": {"sites": {"Pt": {"Vzz_1e21_V_per_m2": 13.5, "asymmetry": 0.97}, "Au": {"Vzz_1e21_V_per_m2": -17.4, "asymmetry": 0.72, "Vzz_axis": "at 48° to its shortest bond (to Ge)", "isotope": "197Au", "quadrupole_coupling_size_MHz": 230, "highest_NQR_line_MHz": 125}, "Ge1": {"Vzz_1e21_V_per_m2": 7.78, "asymmetry": 0.5, "isotope": "73Ge", "quadrupole_coupling_size_MHz": 36.9, "highest_NQR_line_MHz": 6.02}, "Ge2": {"Vzz_1e21_V_per_m2": 7.87, "asymmetry": 0.93, "isotope": "73Ge", "quadrupole_coupling_size_MHz": 37.3, "highest_NQR_line_MHz": 5.76}, "Ge3": {"Vzz_1e21_V_per_m2": 8.63, "asymmetry": 0.58, "isotope": "73Ge", "quadrupole_coupling_size_MHz": 40.9, "highest_NQR_line_MHz": 6.63}}}, "structure": {"cell": {"a": 12.724, "b": 3.716, "c": 8.169, "beta": 97.1}, "sites": [["Pt", "4i", 0.1487, 0, 0.3229], ["Au", "4i", 0.3433, 0, 0.1634], ["Ge", "4i", 0.0997, 0, 0.0215], ["Ge", "4i", 0.2103, 0, 0.6284], ["Ge", "4i", 0.4751, 0, 0.6454]], "relaxed_in": "r²SCAN", "starting_structure": "a calculated one from the Alexandria database"}, "ground_state": {"method": "r²SCAN", "program": "dft", "energy_above_hull_meV_per_atom": 68, "magnetic_order": "none"}, "notes_on_the_results": {"notes": ["By Löwdin's projections in the DFT code, Au's d orbitals hold 9.52 electrons, and dxy + dx²−y² − (dxz + dyz)/2 − dz² is +0.04, with z along the axis of Vzz. These counts move charge from anions to cations, so they compare only between sites with like neighbours, and to about 0.03 electron. A positive imbalance makes Vzz more positive, but uneven p orbitals, which aren't counted, often outweigh it.", "The gradient at Pt is what is left of large parts that cancel.", "The gradient at Au is less sure than the known error says. Those of linear gold(I) were 11 to 38% too small, and those of square-planar gold(III) up to 1.9 mm/s off, most of all where the measured one is near zero.", "At Pt, Ge1, Ge2 and Ge3, a coarser mesh of k-points may change the gradient by up to a quarter, or by 0.04 × 10²¹ V/m² where it is small.", "Where the asymmetry is near 1, Vzz's sign and axis say little."]}, "run_times": {"this_property": ["r²SCAN single point with electric field gradients (10 atoms, 2,400 k-points): 2.6 min on 16 vCPUs (Intel Xeon).", "r²SCAN single point with electric field gradients on a coarser k-mesh as a check (10 atoms, 1,000 k-points): 4.0 min on 4 vCPUs (Intel Xeon).", "r²SCAN single point (10 atoms, 480 k-points): 19 s on 16 vCPUs (AMD EPYC).", "Together these used 63 vCPU-minutes."]}}